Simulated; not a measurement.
{"formula": "Na2YSbTe4", "space_group": "P2/m", "property": "electric field gradients and quadrupole couplings", "method": {"name": "r²SCAN+rVV10", "program": "dft", "known_error": "In our tests on 74 crystals, 83 quadrupole couplings of various elements lay typically 10% from the measured ones, and within 25% four times in five, though small ones can be far off."}, "notes": ["The gradients are for atoms at rest. Vzz is the tensor's principal value of largest size. A coupling is the size of eQVzz/h, for the isotope's tabulated quadrupole moment Q (Stone, IAEA, INDC(NDS)-0833, 2021). A site's number counts its element's sites in the structure's order.", "Spin–orbit coupling is left out, which can move the gradients at and beside Sb and Te. In our tests it moved some heavy elements' by next to nothing, and Bi's in Bi₂Se₃ by over half.", "The remaining notes are on the crystal's structure and ground state.", "The gap in r²SCAN+rVV10 is typically 20 to 30% too narrow, by our tests."], "structure": {"cell": {"a": 7.655, "b": 4.392, "c": 7.835, "beta": 108.76}, "sites": [["Na", "1a", 0, 0, 0], ["Na", "1e", 0.5, 0.5, 0], ["Y", "1f", 0, 0.5, 0.5], ["Sb", "1g", 0.5, 0, 0.5], ["Te", "2m", 0.2462, 0, 0.7339], ["Te", "2n", 0.2562, 0.5, 0.2659]], "relaxed_in": "r²SCAN+rVV10", "starting_structure": "a calculated one from the Alexandria database"}, "values": {"sites": {"Na1": {"Vzz_1e21_V_per_m2": -0.095, "asymmetry": 0.23, "isotope": "23Na", "quadrupole_coupling_size_MHz": 0.24, "highest_NQR_line_MHz": 0.121}, "Na2": {"Vzz_1e21_V_per_m2": -0.085, "asymmetry": 0.15, "isotope": "23Na", "quadrupole_coupling_size_MHz": 0.215, "highest_NQR_line_MHz": 0.108}, "Y": {"Vzz_1e21_V_per_m2": -0.63, "asymmetry": 0.71}, "Sb": {"Vzz_1e21_V_per_m2": 2.11, "asymmetry": 0.47, "Vzz_axis": "at 44° to its shortest bond (to Te)", "isotope": "121Sb", "quadrupole_coupling_size_MHz": 27.7, "highest_NQR_line_MHz": 8.0}, "Te1": {"Vzz_1e21_V_per_m2": 23.8, "asymmetry": 0.01}, "Te2": {"Vzz_1e21_V_per_m2": -24.5, "asymmetry": 0.09}}}, "ground_state": {"method": "r²SCAN+rVV10", "program": "dft", "energy_above_hull_meV_per_atom": 5, "magnetic_order": "none"}, "notes_on_the_results": {"notes": ["By Löwdin's projections, Sb's p orbital along the axis of Vzz holds 0.84 electrons, and the two across it 0.87 each on average. These counts move charge from anions to cations, so they compare only between sites with like neighbours, and to about 0.03 electron. In our tests an imbalance of under 0.2 electron followed the gradient poorly."]}, "run_times": {"this_property": ["r²SCAN+rVV10 single point with electric field gradients (8 atoms, 144 k-points): 37 s on 4 vCPUs (Intel Xeon).", "r²SCAN+rVV10 single point (8 atoms, 144 k-points): 47 s on 4 vCPUs (Intel Xeon).", "Together these used 5.6 vCPU-minutes."]}}